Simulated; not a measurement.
{"formula": "C4H7ON", "space_group": "P-1", "property": "lattice thermal conductivity", "of": {"temperature_K": 300}, "method": {"name": "the phonons' Boltzmann equation with three-phonon, four-phonon and isotope scattering, and wave-like tunnelling between branches, on forces from r²SCAN+rVV10", "program": "The DFT code, phono3py 4.13 and FourPhonon 1.3, with our own scripts for the force constants", "known_error": "In our tests near 300 K, some in PBEsol, crystals that were too anharmonic for this method or had imaginary modes came out at 0.3 to 4 times the measured value."}, "notes": ["An element's sites are numbered in the order in which the structure lists them.", "Wavevectors q are in the reciprocal axes of the conventional cell.", "The remaining notes are on the crystal's structure and ground state.", "In a crystal of molecules, the gap in r²SCAN+rVV10 was typically 35 to 45% narrower than by G₀W₀ in our tests."], "caution": "Some of these results are doubtful; see the notes after them.", "structure": {"cell": {"a": 4.809, "b": 6.303, "c": 7.271, "alpha": 84.56, "beta": 74.54, "gamma": 71.43}, "sites": [["C", "2i", 0.1359, 0.1268, 0.3003], ["C", "2i", 0.1149, 0.4866, 0.695], ["C", "2i", 0.1994, 0.4842, 0.1775], ["C", "2i", 0.3293, 0.2327, 0.1379], ["H", "2i", 0.0887, -0.0155, 0.2544], ["H", "2i", 0.187, 0.5892, 0.0499], ["H", "2i", 0.245, 0.0723, 0.4179], ["H", "2i", 0.3045, 0.1986, -0.0003], ["H", "2i", 0.3261, 0.5441, 0.2547], ["H", "2i", 0.3304, 0.7053, 0.5379], ["H", "2i", 0.4316, 0.8352, 0.8635], ["O", "2i", 0.3139, 0.3052, 0.6493], ["N", "2i", 0.1426, 0.6893, 0.6387]], "relaxed_in": "r²SCAN+rVV10", "starting_structure": "a measured one from the Crystallography Open Database"}, "values": {"conductivity_W_per_m_K": null}, "ground_state": {"method": "r²SCAN+rVV10", "program": "dft", "energy_above_hull_meV_per_atom": 101, "magnetic_order": "none"}, "notes_on_the_results": {"notes": ["The conductivity isn't settled, since the calculation gives its phonons a mean width of 19.6% of their frequencies, counting none as over 100%, which is too wide for the method, whose limit is 8%. That width may be the method's error, since the crystal has stiff bonds, with phonons up to 3302 cm⁻¹, and where such bonds swing, as in a molecular ion, this method can overstate four-phonon scattering. Without four-phonon scattering, whose calculated rates are unsure once they are so high, the mean width would be 3.4%. The fitted force constants give no imaginary phonon.", "Much of the heat would pass by tunnelling between modes, which this method overestimates in a crystal of weakly bound layers, chains or molecules. The solution itself came to 2.49 W/(m K), as a mean over directions. That and the figures below may be far off, and count as no values. In our tests, crystals that were too anharmonic mostly came out at 0.4 to 0.9 times their measured conductivities, but CuI at 4 times. The force constants were fitted to the forces in 142 randomly displaced supercells, with Born charges found by perturbation theory with r²SCAN.", "By direction, the solution came to 2.89 W/(m K) along a, 2.00 along b and 3.17 along c, and its principal values are 1.78, 2.11 and 3.59. The lowest lies 18° from the normal to a and c. The lowest isn't settled, since much of it is tunnelling between modes, which this method overestimates across weakly bound layers or chains. The middle principal value, 2.11, may be too high, since 61% of it is tunnelling between modes, which this method overestimates across weakly bound chains or molecules.", "The heat capacity is 1.70 MJ/(m³ K). In displacements as large as classical thermal motion's, the cubic forces are 12% of the harmonic ones. The strongest bonds set that figure, which says little of a loosely held atom. Over all the modes, most of which carry little heat, the phonons' widths are on average 19.6% of their frequencies, and would be 3.4% without four-phonon scattering. Four-phonon collisions make 27% of the scattering of those that carry the heat.", "Half of the heat is carried by phonons below 46 cm⁻¹, and nine tenths below 89, in a spectrum that reaches 3302 and whose widest gap runs from 1730 to 3031. Half is carried by free paths of over 7.0 nm, in modes that hold 0.99% of the heat capacity. Half is carried by phonons that are faster than 2.7 km/s, and half by those that live longer than 2.2 ps. These medians follow whichever modes still carry the heat, so more scattering can raise them.", "By frequency, 41% of the heat is carried below 40 cm⁻¹, and from there, in steps of 20 cm⁻¹, the shares are 34, 12, 5 and 3%, with 4% above 120. By branch, counted from the lowest at each wavevector, the first 6 carry 35, 29, 24, 2, 2 and 3%, and the other 72 together 5%.", "These are the 8 modes with the largest shares of the heat on this mesh of 245 wavevectors, each with its number of equivalent wavevectors, its frequency, speed and lifetime, and their joint share: branch 3 at q = (0, 0, 1/5), ×2, 41 cm⁻¹, 4.9 km/s, 3.7 ps, 4.7%; branch 1 at q = (0, 0, 1/5), ×2, 27 cm⁻¹, 3.2 km/s, 5.5 ps, 2.9%; branch 3 at q = (1/7, 0, 0), ×2, 54 cm⁻¹, 4.5 km/s, 2.4 ps, 2.6%; branch 3 at q = (1/7, 1/7, 0), ×2, 53 cm⁻¹, 4.7 km/s, 2.2 ps, 2.5%; branch 2 at q = (0, 1/7, 0), ×2, 22 cm⁻¹, 3.0 km/s, 6.8 ps, 2.5%; branch 2 at q = (0, 1/7, 1/5), ×2, 32 cm⁻¹, 3.4 km/s, 4.5 ps, 2.2%; branch 2 at q = (1/7, 0, 0), ×2, 33 cm⁻¹, 3.0 km/s, 4.5 ps, 2.1%; branch 2 at q = (0, 0, 1/5), ×2, 28 cm⁻¹, 3.0 km/s, 4.6 ps, 2.1%. The modes nearest Γ also stand for the longer waves that the mesh misses, so their shares, and those of the lowest frequencies, depend on the mesh. The four-phonon rates are sampled at random, so the lifetime and share of a mode that is scattered mostly that way can be far off.", "It would be 15% higher without four-phonon scattering, the same with one isotope of each element, and the same by relaxation times. Tunnelling between modes gives 76% of it, or 1.9 W/(m K), which is left out of the shares of the heat above. Our own correction for the longest sound waves, which phono3py's mesh samples poorly, gives 5% of the conductivity. In grains of 100 nm, whose walls scatter every phonon, it is 2.44 W/(m K), or 98% as much. That includes 1.9 W/(m K) of tunnelling, which was calculated again with the walls' scattering added to the modes' widths. Of the heat in those grains, tunnelling aside, half is carried below 47 cm⁻¹ and nine tenths below 93, and the lowest three branches carry 87%. Tunnelling isn't calculated again for the mean values without four-phonon scattering and with one isotope of each element, but is held at 1.9 W/(m K).", "By the fitted force constants, the lowest optical mode at Γ is 76 cm⁻¹, with 40% of its kinetic energy on C (32% on C1), 32% on O, 14% on H and 13% on N; and the lowest mode of the waves that double the cell, at q = (0, 1/2, 0), is 19 cm⁻¹, moving the atoms mostly along a, with 56% of its kinetic energy on C (15% on C3 and 15% on C2), 20% on O and 16% on N. Under 40 cm⁻¹ the fit can be off by tens of cm⁻¹, and can hide a weak instability. A mode can be low because its atoms are heavy, so these shares needn't show which atom is held most loosely.", "At 300 K its phonons are strongly damped. Heat then also shifts their frequencies, which is left out, and can change the value by a third or more. The widths and the four-phonon share may be too high, and the conductivity too low, since the crystal has stiff bonds, with phonons up to 3302 cm⁻¹, and where such bonds swing, as in a molecular ion, this method can overstate four-phonon scattering. Hydrogen's zero-point motion is large, and its effect on the force constants is left out. In our test, r²SCAN gave LiH 1.5 times its measured conductivity, and NaH 3 times a pressed pellet's.", "In its harmonic spectrum, by frozen waves, a mode at Γ or on the zone's boundary is too soft, beside the calculation's noise, to be sure of its frequency or that it's real.", "The remaining notes are on the crystal's structure and ground state.", "Its volume ends 7% smaller and its cell's c ends 6% shorter than in the measured structure from which it began. The calculation leaves out thermal and zero-point expansion."]}, "run_times": {"this_property": ["Drawing of randomly displaced supercells: 9 s on 4 vCPUs (Intel Xeon).", "r²SCAN+rVV10 single point, 146 runs: from 4 s (104 atoms, 4 k-points) to 20 s (130 atoms, 2×2×2 k-mesh) on 16 vCPUs (Intel Xeon), summing to 20 min.", "r²SCAN DFPT permittivity and Born charges with their ground state (26 atoms, 60 k-points, further k-points of its own for the field's response): 16 s on 16 vCPUs (Intel Xeon).", "phono3py and FourPhonon, phonon Boltzmann transport with three-phonon scattering and randomly sampled four-phonon processes, after a fit of force constants to given forces (26 atoms, 245 three-phonon q-points): 20 min on 16 vCPUs (AMD EPYC).", "Together these used 11 vCPU-hours."]}}